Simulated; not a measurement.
{"film": "amorphous In–Hf oxide (In:Hf = 5:1)", "defect": "one added H", "series": "Added H atoms in amorphous In–Hf oxide (In:Hf = 5:1), from site to site", "method": "Plane-wave PAW DFT in our DFT code, at the one k-point (¼, ¼, ¼) and at the film's own fixed lattice. r²SCAN found the structures, with the middle of a smooth cutoff at 330 eV in the searches and then at 540 eV. HSE06, DD-PBE0 and HISS are single points at those structures, at 510 eV. DD-PBE0 has 1/ε∞ = 0.243 of exact exchange, by the film's calculated ε∞, and HISS is a double range-separated hybrid. An even number of electrons was relaxed without spin, and then tested for a lower magnetic state in r²SCAN, but in the hybrids only at saddles with a narrow gap. \"HSE06, relaxed\" is no single point, but has each structure converged again in HSE06. At each charge DFT relaxed starting structures about the site, and for a full shell that stayed there a learned potential proposed more. The lowest form at the site was taken, which needn't be the lowest in the cell. Where hops were searched, it then settled, step by step, into any lower minimum that it reaches with its electrons kept, either over less than 0.2 eV or, if that minimum is no hop away, by a way no higher than its lowest hop. Values are for the settled form unless they say otherwise. H was searched throughout one sphere, of radius 3.5 Å about an O, so its forms lie at different places. At +1 it's a hydroxyl. At −1 it was searched as H⁻ on metal, and separately as a hydroxyl beside two electrons that metals trap within 4.2 Å of the H, and a level takes the lower of those in each method unless it says otherwise. That second search mostly began by drawing two metals together as the O between them made way, or by making room for a lone pair on any Sn, Sb or Ge. It had no learned potential, hops or settling, so how fast its form arises is unknown, and charge 0 wasn't started from it. A hop moves an O or H by over 1.5 Å to another site, or changes what an H is bonded to. It keeps any trapped electrons at every minimum and saddle on its way, and in r²SCAN has a barrier back of at least 0.15 eV. Its barrier is r²SCAN's highest saddle over the start, with no zero-point energy or correction for images. Where it has several, those within 0.1 eV of that one were tested too, and some lower ones, as where its prefactor is large. Its rate adds the waiting time over any of them that lengthens the wait by a quarter or more in some method. An untested one may still be the slowest. A rate is along that one way, and counts no time in any minimum but the start. A hop's end may fall further. A single hop may be undone, so these aren't the activation energies of diffusion. Climbing-image nudged elastic bands (NEBs) ran towards the likeliest neighbouring minima. A saddle was sought at each hump, and any that converged was relaxed down both sides, until saddles, or NEBs with no hump, joined the two ends, or a few rounds had run. The lowest hops found are given, with each sort of end in turn. Rates are from harmonic transition-state theory with quantum modes and no thermal expansion, times Skodje and Truhlar's tunnelling factor for a parabolic barrier. A prefactor is one saddle's rate divided by exp(−barrier/kT), so it includes the zero-point energy, which the barrier leaves out. Every method's rate has r²SCAN's prefactor, in which any other mode within 15 cm⁻¹ of zero counts as 15. The modes are the whole cell's, at the lower cutoff. Structures and charges are r²SCAN's. A metal counts as bonded to O and to H within 2.65 and 2.45 Å for In and 2.75 and 2.45 Å for Hf. A bond to O is broken or made if it passes that by 0.15 Å on both sides. Coordinates are in Å from the O, the vacant site, the H or the middle of two H.", "film's_making": "The film is modelled by 6 cubic and periodic cells of 155 atoms, with no surface and no hydrogen of their own. They're fully oxidised (In at +3, Hf at +4), so no cation dopes them, and they have no carriers. A learned potential cooled each from a melt, at 30 K/ps from 1,900 to 700 K, at no pressure. Its cations began mixed at random, and cells so small can't show whether they would separate. 5 more of this film's cells were dropped for beginning to crystallise. r²SCAN relaxed the cells to zero pressure, though a cube keeps a shear stress, mostly of 1 to 2 GPa, and aged them: it put a vacancy (neutral, and +2) or a proton at each O, or a hydride beside each metal atom, relaxed, undid that and relaxed again, and kept forms that were over 0.04 eV lower with no O–O or metal–metal bond. A wider search can still find lower ones. A sputtered or ALD film isn't made so, and its structure may differ.", "known_errors": "A random sample of defects was repeated, across some tens of amorphous oxides of In or Sn with various other cations. At the same structures, 55 r²SCAN barriers differed in VASP by 0.04 eV (root mean square; 5% of their mean). Against the RPA at the same structures, 227 barriers differed by 14% of their mean in r²SCAN, 8% in HSE06, 7% in DD-PBE0 and 18% in HISS (root mean squares). On average r²SCAN's were 7% lower, and HISS's 7% higher. The following tests are of the same methods in amorphous In–Ga–Zn oxides, and not in this film. At 34 sites r²SCAN's search was repeated with twice the effort and another seed. Of their 50 lowest barriers, 37 stayed within 0.05 eV. The rest moved by a median of 24%, and three several-fold, mostly as the defect began in another form. At the full cutoff and with opposite finite differences, 12 hops' r²SCAN prefactors moved by 0.08 of a decade (root mean square; 20%), but the harmonic approximation itself wasn't tested. Converged again in cells eight times as large, in r²SCAN at the lower cutoff, 61 barriers moved by 0.10 eV (root mean square; 12% of their mean), and most where the defect rearranges the film widely. Nine more had saddles whose filled level lay over r²SCAN's conduction edge or within 0.3 eV of it, and at least four of those ionised. Even with their electrons kept at the defect, the nine fell by 25% on average (17% in HSE06 at those structures), and two by over 75%. ", "lab_check": "Nothing that this method gives for defects in this film has been checked against measurements. Against six measured amorphous oxides with Sn or Mg, HSE06's gaps were on average 31% too narrow, and HISS's and DD-PBE0's 12 and 15% off (root mean squares). What follows is of the same method in oxides of In, Ga and Zn alone. We found no measurement of single hops in a film, or of H⁻'s, so only H⁺'s long-range diffusion was tested. For H⁺ in crystalline In₂O₃, HSE06's diffusivity at 450 °C was 6 times the measured one, within our bar of 30 times, but its activation energy was 44% (0.21 eV) too high, which misses our bar of 25%. In amorphous InGaZnO₄, HSE06's diffusivity (a geometric mean of eight cells) was off from four measured ones by a factor of 12 (from the logarithms' root mean square), within the bar of 30, being about 12 times too low at 100 °C and 19 times too high at 400. Its activation energy was 54% (0.44 eV) over the slope through those four, which misses the bar of 25%, and the other methods' were 46 to 68% over. The search was widened after the first comparison, in which HSE06 had a factor of 14 and 61%. The four are from one study, by way of a later paper's figure, of films rich in H whose ratio we took to be 1:1:1, and don't lie on one line: deuterium's slope up to 200 °C is 0.89 eV, and H's from 300 °C is 1.29. In crystalline ZnO, where we set no bar as measured slopes disagree, HSE06's diffusivity at 300 °C was about 85 times two measured ones, which traps may lower. Models of films' anneals and transistors' drift that were built on like calculations have missed their tests against measurements.", "cell": {"atoms": "In50 Hf10 O95", "side_Å": 12.74, "film's_density_g/cm³": 7.47}, "site": "cell 4, site 135, an O that was chosen at random, apart from its cell's others", "charges": [{"charge": "+1", "start": {"hydrogen_is": "a hydroxyl", "hydrogen": [{"nearest_O_Å": 0.982, "next_O_Å": 1.87, "between_those_O_Å": 2.8, "nearest_O's_metals": "In at 2.27 Å (6 O), In at 2.28 Å (5 O), In at 2.32 Å (6 O)", "Bader_charge_e": 0.59}]}, "search": "19 relaxations at neighbouring places, 22 NEBs and 27 saddles", "hops": [{"hop": "the proton moves to another O", "saddles_on_the_way": 1, "H_moves_Å": [3.6], "film's_change": {"furthest_move": "O by 0.65 Å", "move_over_0.5_Å": "1 O", "bonds_broken": "1 In–O"}, "saddle": {"its_unstable_mode_moves_most": "H", "hydrogen": [{"nearest_O_Å": 1.151, "next_O_Å": 1.25, "between_those_O_Å": 2.4, "nearest_O's_metals": "In at 2.09 Å (5 O), In at 2.16 Å (6 O), In at 2.48 Å (6 O)", "Bader_charge_e": 0.61}], "atoms_within_3.5_Å_of_the_moving_H_xyz": "H 0.00 0.00 0.00; O -0.52 0.95 0.40; O 0.66 -1.01 -0.33; In 2.10 0.60 0.12; In -2.25 -0.34 0.49; In -0.10 -1.50 -2.26; O -2.03 -1.50 -1.30; O 1.82 1.06 -1.98; O 1.52 0.89 2.33; O -0.83 0.30 -2.92; In -0.70 2.99 -0.05; In 1.36 -2.63 0.79; In -0.43 1.49 2.82; O -1.81 -1.85 1.91; O 2.95 -1.01 1.30", "imaginary_wavenumber_cm⁻¹": 461}, "end": {"hydrogen_is": "a hydroxyl", "hydrogen": [{"nearest_O_Å": 0.998, "next_O_Å": 1.74, "between_those_O_Å": 2.73, "nearest_O's_metals": "In at 2.09 Å (6 O), In at 2.23 Å (6 O), In at 2.43 Å (6 O)", "Bader_charge_e": 0.61}]}, "end_over_the_start_eV": {"r²SCAN": 0.11, "HSE06": 0.16, "DD-PBE0": 0.16, "HISS": 0.21, "HSE06, relaxed": 0.16}, "barrier_eV": {"r²SCAN": 0.61, "HSE06": 0.67, "DD-PBE0": 0.67, "HISS": 0.75, "HSE06, relaxed": 0.67}, "barrier's_range_across_methods": {"eV": 0.15, "percent_of_their_mean": 22}, "zero-point_change_eV": -0.14, "rates": {"100 °C": {"prefactor_THz": 810.0, "log10_of_the_rate_per_second": {"r²SCAN": 6.7, "HSE06": 5.9, "DD-PBE0": 5.9, "HISS": 4.8, "HSE06, relaxed": 5.8}, "range_in_decades": 2.0, "H's_rate_over_D's": 3.4}, "250 °C": {"prefactor_THz": 270.0, "log10_of_the_rate_per_second": {"r²SCAN": 8.6, "HSE06": 8.0, "DD-PBE0": 8.0, "HISS": 7.2, "HSE06, relaxed": 8.0}, "range_in_decades": 1.4, "H's_rate_over_D's": 2.4}, "400 °C": {"prefactor_THz": 160.0, "log10_of_the_rate_per_second": {"r²SCAN": 9.7, "HSE06": 9.2, "DD-PBE0": 9.2, "HISS": 8.6, "HSE06, relaxed": 9.2}, "range_in_decades": 1.1, "H's_rate_over_D's": 2.0}}}, {"hop": "the proton moves to another O", "saddles_on_the_way": 1, "H_moves_Å": [1.68], "film's_change": {"furthest_move": "In by 0.77 Å", "move_over_0.5_Å": "1 In and 2 O", "bonds_broken": "2 In–O", "bonds_made": "2 In–O"}, "saddle": {"its_unstable_mode_moves_most": "H", "hydrogen": [{"nearest_O_Å": 1.211, "next_O_Å": 1.27, "between_those_O_Å": 2.43, "nearest_O's_metals": "In at 2.22 Å (6 O), In at 2.25 Å (5 O), In at 2.31 Å (6 O)", "Bader_charge_e": 0.59}], "atoms_within_3.5_Å_of_the_moving_H_xyz": "H 0.00 0.00 0.00; O -0.08 0.16 1.20; O -0.28 0.22 -1.22; In -0.68 2.04 0.01; In -0.76 -1.95 1.17; O 1.28 -2.18 0.55; O 2.37 0.88 -0.78; O -2.15 -1.52 -0.45; In 1.40 0.51 -2.55; In 2.91 -0.61 0.46; O -2.69 1.27 0.56; Hf -1.77 -0.97 -2.31; In 0.78 -0.01 3.26; O 1.11 3.21 0.15", "imaginary_wavenumber_cm⁻¹": 1166}, "end": {"hydrogen_is": "a hydroxyl", "hydrogen": [{"nearest_O_Å": 0.972, "next_O_Å": 2.34, "between_those_O_Å": 2.65, "nearest_O's_metals": "In at 2.22 Å (5 O), Hf at 2.26 Å (6 O), In at 2.30 Å (6 O)", "Bader_charge_e": 0.58}]}, "end_over_the_start_eV": {"r²SCAN": 0.13, "HSE06": 0.22, "DD-PBE0": 0.22, "HISS": 0.31, "HSE06, relaxed": 0.22}, "barrier_eV": {"r²SCAN": 0.68, "HSE06": 0.79, "DD-PBE0": 0.79, "HISS": 0.95, "HSE06, relaxed": 0.79}, "barrier's_range_across_methods": {"eV": 0.26, "percent_of_their_mean": 33}, "zero-point_change_eV": -0.15, "rates": {"100 °C": {"prefactor_THz": 1400.0, "log10_of_the_rate_per_second": {"r²SCAN": 5.9, "HSE06": 4.5, "DD-PBE0": 4.5, "HISS": 2.4, "HSE06, relaxed": 4.5}, "range_in_decades": 3.5, "H's_rate_over_D's": 6.2}, "250 °C": {"prefactor_THz": 270.0, "log10_of_the_rate_per_second": {"r²SCAN": 7.8, "HSE06": 6.8, "DD-PBE0": 6.8, "HISS": 5.3, "HSE06, relaxed": 6.9}, "range_in_decades": 2.5, "H's_rate_over_D's": 3.3}, "400 °C": {"prefactor_THz": 120.0, "log10_of_the_rate_per_second": {"r²SCAN": 9.0, "HSE06": 8.2, "DD-PBE0": 8.2, "HISS": 7.0, "HSE06, relaxed": 8.2}, "range_in_decades": 2.0, "H's_rate_over_D's": 2.5}}}, {"hop": "the proton moves to another O", "saddles_on_the_way": 2, "H_moves_Å": [3.24], "film's_change": {"furthest_move": "In by 0.44 Å"}, "saddle": {"its_unstable_mode_moves_most": "H", "hydrogen": [{"nearest_O_Å": 1.204, "next_O_Å": 1.25, "between_those_O_Å": 2.43, "nearest_O's_metals": "In at 2.14 Å (6 O), Hf at 2.15 Å (6 O), In at 2.32 Å (6 O)", "Bader_charge_e": 0.59}], "atoms_within_3.5_Å_of_the_moving_H_xyz": "H 0.00 0.00 0.00; O 0.50 0.61 0.91; O -0.20 -0.88 -0.87; In 1.08 -1.63 0.91; O -1.05 2.11 -0.94; In 1.09 2.34 -0.20; In -0.42 0.50 -2.56; In -2.55 0.86 -0.06; O -2.02 0.49 1.90; Hf -0.26 0.92 2.90; O 2.82 -1.42 -0.13; O 0.73 -1.13 2.95; O -0.39 -3.16 0.77; O -2.56 0.05 -2.10; O 1.13 1.99 -2.49; In -0.72 -3.10 -1.43", "imaginary_wavenumber_cm⁻¹": 1038}, "end": {"hydrogen_is": "a hydroxyl", "hydrogen": [{"nearest_O_Å": 0.973, "next_O_Å": 2.02, "between_those_O_Å": 2.76, "nearest_O's_metals": "In at 2.15 Å (6 O), Hf at 2.24 Å (6 O), In at 2.28 Å (5 O)", "Bader_charge_e": 0.58}]}, "end_over_the_start_eV": {"r²SCAN": 0.44, "HSE06": 0.53, "DD-PBE0": 0.53, "HISS": 0.64, "HSE06, relaxed": 0.53}, "barrier_eV": {"r²SCAN": 0.77, "HSE06": 0.88, "DD-PBE0": 0.88, "HISS": 1.04, "HSE06, relaxed": 0.88}, "barrier's_range_across_methods": {"eV": 0.27, "percent_of_their_mean": 31}, "zero-point_change_eV": -0.16, "other_saddles_that_slow_it": [{"over_r²SCAN's_highest_eV": {"r²SCAN": -0.17, "HSE06": -0.25, "DD-PBE0": -0.25, "HISS": -0.38}, "imaginary_wavenumber_cm⁻¹": 507, "zero-point_change_eV": -0.03, "prefactor_THz": {"100 °C": 15.0, "250 °C": 14.0, "400 °C": 14.0}}], "rates": {"100 °C": {"prefactor_THz": 2200.0, "log10_of_the_rate_per_second": {"r²SCAN": 4.7, "HSE06": 3.4, "DD-PBE0": 3.5, "HISS": 1.3, "HSE06, relaxed": 3.4}, "range_in_decades": 3.4, "H's_rate_over_D's": 3.6}, "250 °C": {"prefactor_THz": 510.0, "log10_of_the_rate_per_second": {"r²SCAN": 7.1, "HSE06": 6.2, "DD-PBE0": 6.2, "HISS": 4.7, "HSE06, relaxed": 6.1}, "range_in_decades": 2.4, "H's_rate_over_D's": 2.3}, "400 °C": {"prefactor_THz": 250.0, "log10_of_the_rate_per_second": {"r²SCAN": 8.4, "HSE06": 7.7, "DD-PBE0": 7.7, "HISS": 6.6, "HSE06, relaxed": 7.7}, "range_in_decades": 1.8, "H's_rate_over_D's": 1.9}}, "notes": ["Its rates, and H's over D's (in r²SCAN), count the other saddle given too, while the barrier and the prefactor beside them are those of r²SCAN's highest alone. A height over it is from single points at both saddles, as the search left them, with spin tested only at a narrow gap. Relaxed HSE06 takes HSE06's."]}]}, {"charge": "−1", "start": {"hydrogen_is": "H on metal", "hydrogen": [{"nearest_O_Å": 2.512, "its_metals": "In at 1.74 Å (4 O), In at 2.26 Å (5 O)", "Bader_charge_e": -0.42}]}, "search": "22 relaxations at neighbouring places, 13 NEBs and 20 saddles", "ionising": "It can give electrons to the conduction band, as it becomes a hydroxyl. In r²SCAN the lowest such way found has its top 0.99 eV over the start. That is only an upper bound, and has no rate, since the band lies well over its true edge at this k-point. That way is lower than any hop that was found at this charge, so in r²SCAN it would probably ionise first.", "hops": [{"hop": "H moves among the metals", "saddles_on_the_way": 2, "H_moves_Å": [4.45], "film's_change": {"furthest_move": "O by 2.10 Å", "move_over_0.5_Å": "4 O and 1 In", "bonds_broken": "4 In–O", "bonds_made": "4 In–O"}, "saddle": {"its_unstable_mode_moves_most": "H", "hydrogen": [{"nearest_O_Å": 1.868, "its_metals": "In at 1.65 Å (4 O), In at 2.11 Å (6 O), In at 2.42 Å (6 O)", "Bader_charge_e": -0.31}], "atoms_within_3.5_Å_of_the_moving_H_xyz": "H 0.00 0.00 0.00; In 0.81 -0.46 -1.36; O -0.07 1.02 1.57; In -1.54 -0.67 1.28; O -0.96 -2.08 -0.30; In -0.85 2.26 -0.05; O 0.66 1.78 -1.61; O -2.44 0.61 -0.16; O 1.54 -2.17 0.83; O 2.80 -0.33 -0.91; In 1.56 -0.91 2.56; O -0.59 -1.36 2.99", "imaginary_wavenumber_cm⁻¹": 208}, "end": {"hydrogen_is": "H on metal", "hydrogen": [{"nearest_O_Å": 2.395, "its_metals": "In at 1.92 Å (4 O), In at 2.01 Å (6 O)", "Bader_charge_e": -0.47}]}, "end_over_the_start_eV": {"r²SCAN": 0.22, "HSE06": 0.22, "DD-PBE0": 0.22, "HISS": 0.23, "HSE06, relaxed": 0.22}, "barrier_eV": {"r²SCAN": 1.13, "HSE06": 1.03, "DD-PBE0": 1.04, "HISS": 1.0, "HSE06, relaxed": 1.02}, "barrier's_range_across_methods": {"eV": 0.13, "percent_of_their_mean": 13}, "zero-point_change_eV": 0.03, "rates": {"100 °C": {"prefactor_THz": 11.0, "log10_of_the_rate_per_second": {"r²SCAN": -2.3, "HSE06": -0.8, "DD-PBE0": -1.0, "HISS": -0.5, "HSE06, relaxed": -0.8}, "range_in_decades": 1.8, "H's_rate_over_D's": 1.1}, "250 °C": {"prefactor_THz": 15.0, "log10_of_the_rate_per_second": {"r²SCAN": 2.2, "HSE06": 3.3, "DD-PBE0": 3.2, "HISS": 3.5, "HSE06, relaxed": 3.3}, "range_in_decades": 1.3, "H's_rate_over_D's": 1.1}, "400 °C": {"prefactor_THz": 18.0, "log10_of_the_rate_per_second": {"r²SCAN": 4.8, "HSE06": 5.6, "DD-PBE0": 5.5, "HISS": 5.7, "HSE06, relaxed": 5.6}, "range_in_decades": 1.0, "H's_rate_over_D's": 1.1}}}, {"hop": "H moves among the metals", "saddles_on_the_way": 1, "H_moves_Å": [2.62], "film's_change": {"furthest_move": "O by 2.09 Å", "move_over_0.5_Å": "5 O and 1 In", "bonds_broken": "4 In–O", "bonds_made": "5 In–O"}, "saddle": {"its_unstable_mode_moves_most": "H", "hydrogen": [{"nearest_O_Å": 2.341, "its_metals": "In at 1.73 Å (5 O)", "Bader_charge_e": -0.36}], "atoms_within_3.5_Å_of_the_moving_H_xyz": "H 0.00 0.00 0.00; In -1.20 1.20 0.37; O 2.15 0.31 -0.86; O -1.17 -0.12 -2.15; In 0.85 0.18 -2.39; O -1.40 -0.28 2.13; In 2.27 -1.11 0.62; O 0.58 2.64 0.35; O 0.59 -2.61 0.78; In -1.44 -2.37 1.39; O -2.66 -1.81 -0.30; O 1.47 -1.94 -2.34; In 2.68 2.15 0.02; O 2.00 -0.66 2.73; O -3.33 0.78 0.72", "imaginary_wavenumber_cm⁻¹": 108}, "end": {"hydrogen_is": "H on metal", "hydrogen": [{"nearest_O_Å": 2.485, "its_metals": "In at 1.90 Å (6 O), In at 1.95 Å (5 O)", "Bader_charge_e": -0.47}]}, "end_over_the_start_eV": {"r²SCAN": 0.84, "HSE06": 0.8, "DD-PBE0": 0.8, "HISS": 0.75, "HSE06, relaxed": 0.8}, "barrier_eV": {"r²SCAN": 1.3, "HSE06": 1.12, "DD-PBE0": 1.14, "HISS": 1.01, "HSE06, relaxed": 1.12}, "barrier's_range_across_methods": {"eV": 0.29, "percent_of_their_mean": 25}, "zero-point_change_eV": 0.05, "rates": {"100 °C": {"prefactor_THz": 2.1, "log10_of_the_rate_per_second": {"r²SCAN": -5.2, "HSE06": -2.9, "DD-PBE0": -3.1, "HISS": -1.3, "HSE06, relaxed": -2.9}, "range_in_decades": 3.9, "H's_rate_over_D's": 1.1}, "250 °C": {"prefactor_THz": 2.8, "log10_of_the_rate_per_second": {"r²SCAN": 0.0, "HSE06": 1.6, "DD-PBE0": 1.5, "HISS": 2.7, "HSE06, relaxed": 1.6}, "range_in_decades": 2.8, "H's_rate_over_D's": 1.1}, "400 °C": {"prefactor_THz": 3.2, "log10_of_the_rate_per_second": {"r²SCAN": 2.8, "HSE06": 4.1, "DD-PBE0": 4.0, "HISS": 5.0, "HSE06, relaxed": 4.1}, "range_in_decades": 2.2, "H's_rate_over_D's": 1.0}}}]}], "note_on_the_runs": "A run of rough relaxations has up to four, with the time of all and the steps of the longest.", "run_times": ["rough r²SCAN relaxations of a search, in our DFT code, 11 runs (156 atoms): 227 to 1,179 s each on 4 vCPUs (AMD EPYC, Intel Xeon).", "rough r²SCAN bands, with their saddles and descents, in our DFT code, 35 runs (156 atoms): 352 to 11,469 s each on 4 vCPUs (AMD EPYC, Intel Xeon).", "r²SCAN saddle search and single point, in our DFT code, 6 runs (156 atoms): 311 to 856 s each on 8 vCPUs (AMD EPYC, Intel Xeon).", "single points in HSE06, DD-PBE0, HISS, with the search for lower states, in our DFT code, 6 runs (156 atoms): 46 to 66 s each on one H100.", "HSE06 saddle search and single point, in our DFT code, 2 runs (156 atoms): 2,124 to 2,383 s each on 16 vCPUs (Intel Xeon).", "r²SCAN relaxation and single point, in our DFT code, 5 runs (156 atoms): 377 to 733 s each on 8 vCPUs (Intel Xeon).", "HSE06 relaxation and single point, in our DFT code, 4 runs (156 atoms): 25 to 34 s each on one H100.", "the whole cell's rough r²SCAN force constants, by finite differences, in our DFT code, 7 runs (156 atoms): 5,744 to 15,493 s each on 16 vCPUs (Intel Xeon).", "HSE06 saddle search and single point, in our DFT code, 3 runs (156 atoms): 28 to 37 s each on one H100.", "single points in HSE06, DD-PBE0, HISS, with the search for lower states, in our DFT code, 4 runs (156 atoms): 1,036 to 2,576 s each on 16 vCPUs (AMD EPYC, Intel Xeon).", "HSE06 relaxation and single point, in our DFT code (156 atoms): 2,533 s on 16 vCPUs (Intel Xeon).", "the whole cell's rough r²SCAN force constants, by finite differences, in our DFT code (156 atoms): 193 s on one H100.", "single points in r²SCAN, HSE06, DD-PBE0, HISS, with the search for lower states, in our DFT code, 2 runs (156 atoms): 46 to 54 s each on one H100."]}